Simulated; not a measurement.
{"formula": "La3AuSnSe7", "space_group": "P6_3", "property": "spin–orbit splittings at the band edges", "method": {"name": "r²SCAN with spin–orbit coupling", "program": "dft", "known_error": "In our tests on 11 semiconductors with no atom heavier than tellurium, r²SCAN's split-off energies were typically 5% under the measured ones (in Carrier and Wei, arXiv:cond-mat/0403409), while its gaps are usually too narrow, and its spin splittings have had only one test against measurement (Sakano et al., arXiv:1205.3005)."}, "notes": ["The bands, and so the gap, were made self-consistent with spin–orbit coupling, with no atom moved.", "Coordinates of k are in the reciprocal axes of the conventional cell.", "The remaining notes are on the crystal's structure and ground state.", "The gap in r²SCAN+rVV10 is typically 20 to 30% too narrow, by our tests."], "structure": {"cell": {"a": 10.801, "c": 6.294}, "sites": [["La", "6c", 0.1347, 0.3562, 0], ["Au", "2a", 0, 0, 0.468], ["Sn", "2b", "1/3", "2/3", 0.5823], ["Se", "2b", "1/3", "2/3", 0.1869], ["Se", "6c", 0.0879, 0.5721, 0.7493], ["Se", "6c", 0.1032, 0.2688, 0.4811]], "relaxed_in": "r²SCAN+rVV10", "starting_structure": "a guess, made by putting other elements into another crystal's structure, and relaxing or resizing it with learned potentials"}, "values": {"r²SCAN_gap_without_the_coupling_eV": 1.68, "r²SCAN_gap_with_the_coupling_eV": 1.61, "valence_top_at": "near k = (0, 0, 0.17)", "conduction_bottom_at": "near k = (0, 0, 0.33)", "valence_spin_splitting_meV": 94, "valence_spin_splitting_coefficient_α_eV_Å": 0.31, "conduction_spin_splitting_meV": 5}, "ground_state": {"method": "r²SCAN+rVV10", "program": "dft", "energy_above_hull_meV_per_atom": 0, "magnetic_order": "none"}, "notes_on_the_results": {"notes": ["Without the coupling, neither edge is a threefold level that lies clear of the other bands, so no split-off energy is given.", "Spins at the valence edge: the band's two branches lie 94 meV apart. The edge lies 0.166 Å⁻¹ from Γ, where time reversal makes them meet, and 24 meV higher than the band there. Near Γ they part by 2αk, with a linear coefficient α of 0.31 eV Å in every direction. The spins mix Rashba's pattern with a radial one. Their component along any one axis makes up at most 46% of their squared length, with each direction of k weighted by its splitting squared. But the spin–orbit field that splits the branches keeps less to one axis than the spins do, since they follow it more fully along some axes than along others. The field's share, which is the largest α² over the sum of α² along α's three principal axes, is 34%, and counts as the overall share. Rashba's pattern makes up 24% of the spins' squared length, with the same weights.", "Spins at the conduction edge: the band's two branches lie 4.8 meV apart. The edge lies 0.166 Å⁻¹ from A, where time reversal makes them meet, and 249 meV lower than the band there. That is more than the splitting, so the edge has been moved by something else, and no linear coefficient describes it."]}, "run_times": {"this_property": ["r²SCAN single point (24 atoms, 36 k-points): 37 s on 4 vCPUs (AMD EPYC).", "r²SCAN single point (24 atoms, 96 k-points): 21 s on 16 vCPUs (AMD EPYC).", "r²SCAN single point with band energies, 2 runs (24 atoms, 36 k-points): 24 s (bands at 13 k-points) and 34 s (bands at 38 k-points) on 16 vCPUs (AMD EPYC).", "r²SCAN+SOC single point with band energies (24 atoms, 36 k-points, with a search for the band edges over many further k-points): 3.9 min on 16 vCPUs (AMD EPYC).", "Together these used 86 vCPU-minutes."]}}